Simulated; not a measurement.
{"formula": "YbCmS3", "space_group": "Cmcm", "property": "Bader charges", "method": {"name": "r²SCAN, with Bader's analysis of the density", "program": "our DFT code", "known_error": "In our tests on over 100 crystals, our DFT code's and VASP's mean charges of an element differed by 0.01 e in the median, and by about 0.3 e at most, in perchlorates, where our DFT code's match a calculation with all the electrons."}, "notes": ["A Bader charge is not an oxidation state: in a salt it's usually smaller, and in an alloy it also counts how the atoms share the space.", "Our own script averages the atoms' charges, and gives any maximum of the density on a bond between two like atoms of a non-metal or metalloid to those atoms.", "Electrons between the atoms, as in an electride, count as an atom's unless the density has a maximum there.", "The values leave out spin–orbit coupling.", "The remaining notes are on the crystal's structure and ground state.", "Rough estimates, from structures that learned potentials relaxed, put some other structures of this formula higher, and DFT didn't calculate them.", "Nearly all the compounds of Cm from which the hull is built are copies of like elements' compounds, so a missing competing phase is likelier than usual.", "r²SCAN binds trivalent Yb too weakly, by about 0.6 eV for each Yb atom beyond its usual error, and divalent YbCl₂ by 0.4, in our tests against measurement. It also puts Yb's filled 4f levels too high, which narrows the gap of a compound of divalent Yb or closes it.", "r²SCAN can give a metal moments that are too large, or that the real one lacks, and can choose the wrong order."], "caution": "The crystal's structure or ground state is in some doubt; see the notes after the results.", "values": {"mean_charges_e": {"Yb": 1.84, "Cm": 1.88, "S": -1.24}, "mean_basin_volumes_Å3": {"Yb": 14.2, "Cm": 19.3, "S": 27.0}}, "structure": {"cell": {"a": 3.853, "b": 12.574, "c": 9.457}, "sites": [["Yb", "4a", 0, 0, 0], ["Cm", "4c", 0, 0.2515, 0.25], ["S", "4c", 0, 0.9089, 0.25], ["S", "8f", 0, 0.356, 0.5675]], "relaxed_in": "r²SCAN", "starting_structure": "a guess, made by putting other elements into another crystal's structure, with its cell estimated from like compounds, by learned potentials and a fit to DFT's volumes"}, "ground_state": {"method": "r²SCAN", "program": "our DFT code", "energy_above_hull_meV_per_atom": 28, "magnetic_order": "ferrimagnetic", "kind_of_order_is_decided_in_this_method": false}, "notes_on_the_results": {"notes": ["The remaining notes are on the crystal's structure and ground state.", "Two compounds that might be among its lowest competing phases, Yb₁₁Cm₄S₂₂ (structure by analogy, space group C2/m, with 37 atoms in its primitive cell) and Yb₃CmS₆ (structure by analogy, space group P2_1/m, with 20 atoms in its primitive cell), went uncalculated, so the energy above the hull may be too low.", "The magnetic order is undecided, since the lowest states are too close to rank with confidence.", "With an open 4f shell on Yb, the crystal may really have a gap: in our tests r²SCAN left none in NaYbS₂, to which HSE06 gave 2.2 eV."]}, "run_times": {"this_property": ["Our DFT code, r²SCAN single point with Bader charges (10 atoms, 480 k-points, spin-polarised): 80 s on 16 vCPUs (AMD EPYC)."]}}